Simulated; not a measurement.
{"formula": "GeNF", "space_group": "Cmc2_1", "property": "effective masses", "method": {"name": "r²SCAN+rVV10 without spin–orbit coupling or phonons, as the bare bands' conductivity masses, averaged over each edge's carriers at 300 K", "program": "The DFT code and BoltzTraP2 26.3.1", "known_error": "In our tests against HSE06 with spin–orbit coupling, r²SCAN's mean masses were 8% off for the electrons of 12 semiconductors and 13% off for the holes of nine, which were mostly too light."}, "notes": ["The layers lie in the ac plane.", "A carrier's mass is the harmonic mean over directions.", "The distance to the next band is the least at one k-point, among the states within 0.1 eV of the edge.", "Coordinates of k are in the reciprocal axes of the conventional cell.", "The remaining notes are on the crystal's structure and ground state.", "The gap in r²SCAN+rVV10 is typically 20 to 30% too narrow, by our tests."], "structure": {"cell": {"a": 3.056, "b": 9.644, "c": 5.148}, "sites": [["Ge", "4a", 0, 0.1917, 0], ["N", "4a", 0, 0.2692, 0.3258], ["F", "4a", 0, 0.0159, 0.0668]], "relaxed_in": "r²SCAN+rVV10", "starting_structure": "a calculated one from the Alexandria database"}, "values": {"electron_mass_mₑ": 0.36, "electron_masses_by_direction_mₑ": {"along a": 0.27, "along c": 0.29, "along b": 0.75}, "electron_mass_within_layers_mₑ": 0.28, "electron_density_of_states_mass_mₑ": 0.38, "effective_density_of_conduction_states_at_300_K_per_cm3": 5.9e+18, "conduction_bottom_at": "Γ", "distance_to_the_next_conduction_band_eV": 1.69, "hole_mass_mₑ": 1.8, "hole_masses_by_direction_mₑ": {"along c": 0.77, "along b": 4.6, "along a": 6.3}, "hole_mass_within_layers_mₑ": 1.4, "hole_density_of_states_mass_mₑ": 2.6, "effective_density_of_valence_states_at_300_K_per_cm3": 1.1e+20, "valence_top_at": "zone-boundary point k = (0, 1, 0)", "distance_to_the_next_valence_band_eV": 1.41}, "ground_state": {"method": "r²SCAN+rVV10", "program": "dft", "energy_above_hull_meV_per_atom": 15, "magnetic_order": "none"}, "run_times": {"this_property": ["r²SCAN+rVV10 single point with band energies, 5 runs (6 atoms, 144 k-points): from 8 s (bands at 144 k-points) to 38 s (bands at 254 k-points) on 4 vCPUs, summing to 81 s.", "BoltzTraP2, band interpolation and Boltzmann transport (6 atoms, 3 bands, 647 irreducible k-points): 12 s on 4 vCPUs (AMD EPYC).", "Together these used 6.2 vCPU-minutes."]}}